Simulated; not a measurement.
{"formula": "LaNiGe", "space_group": "I4_1md", "property": "Bader charges", "method": {"name": "r²SCAN, with Bader's analysis of the density", "program": "our DFT code", "known_error": "In our tests on over 100 crystals, our DFT code's and VASP's mean charges of an element differed by 0.01 e in the median, and by about 0.3 e at most, in perchlorates, where our DFT code's match a calculation with all the electrons."}, "notes": ["A Bader charge is not an oxidation state: in a salt it's usually smaller, and in an alloy it also counts how the atoms share the space.", "Our own script averages the atoms' charges, and gives any maximum of the density on a bond between two like atoms of a non-metal or metalloid to those atoms.", "Electrons between the atoms, as in an electride, count as an atom's unless the density has a maximum there."], "structure": {"cell": {"a": 4.215, "c": 14.263}, "sites": [["La", "4a", 0, 0, 0], ["Ni", "4a", 0, 0, 0.4113], ["Ge", "4a", 0, 0, 0.5801]], "relaxed_in": "r²SCAN", "starting_structure": "a calculated one, made by putting other elements into a structure from the Materials Project or the Crystallography Open Database and relaxing it with the learned potential PET-OMat"}, "values": {"mean_charges_e": {"La": 1.51, "Ni": -0.6, "Ge": -0.91}, "mean_basin_volumes_Å3": {"La": 22.2, "Ni": 18.1, "Ge": 23.0}}, "ground_state": {"method": "r²SCAN", "program": "our DFT code", "energy_above_hull_meV_per_atom": 0, "magnetic_order": "none"}, "run_times": {"this_property": ["Our DFT code, r²SCAN single point with Bader charges (6 atoms, 800 k-points): 30 s on 4 vCPUs (AMD EPYC)."]}}